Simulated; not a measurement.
{"formula": "C48H26S2", "space_group": "C2", "property": "spin–orbit splittings at the band edges", "method": {"name": "r²SCAN with spin–orbit coupling", "program": "dft", "known_error": "In our tests on 11 semiconductors with no atom heavier than tellurium, r²SCAN's split-off energies were typically 5% under the measured ones (in Carrier and Wei, arXiv:cond-mat/0403409), while its gaps are usually too narrow, and its spin splittings have had only one test against measurement (Sakano et al., arXiv:1205.3005)."}, "notes": ["The bands, and so the gap, were made self-consistent with spin–orbit coupling, with no atom moved.", "Coordinates of k are in the reciprocal axes of the conventional cell.", "The remaining notes are on the crystal's structure and ground state.", "In a crystal of molecules, the gap in r²SCAN+rVV10 was typically 35 to 45% narrower than by G₀W₀ in our tests."], "values": {"r²SCAN_gap_without_the_coupling_eV": 2.15, "r²SCAN_gap_with_the_coupling_eV": 2.15, "valence_top_at": "zone-boundary point k = (0, 1, 0)", "conduction_bottom_at": "near k = (0.25, 0, −0.17)", "valence_spin_splitting_meV": 0, "valence_spin_splitting_coefficient_α_eV_Å": "under 0.05", "conduction_spin_splitting_meV": 0}, "structure": {"cell": {"a": 12.089, "b": 12.427, "c": 11.379, "beta": 101.65}, "sites": [["C", "4c", 0.0017, 0, 0.2299], ["C", "4c", 0.0096, 0.3091, 0.3486], ["C", "4c", 0.0186, 0.9492, 0.3405], ["C", "4c", 0.039, 0.2528, 0.4571], ["C", "4c", 0.0396, 0.7108, 0.8586], ["C", "4c", 0.0573, 0.6002, 0.8633], ["C", "4c", 0.0852, 0.3131, 0.2676], ["C", "4c", 0.0969, 0.0447, 0.8375], ["C", "4c", 0.0961, 0.361, 0.6791], ["C", "4c", 0.1127, 0.7779, 0.9362], ["C", "4c", 0.1285, 0.9097, 0.3778], ["C", "4c", 0.145, 0.199, 0.4844], ["C", "4c", 0.1475, 0.5566, 0.9441], ["C", "4c", 0.1437, 0.5947, 0.463], ["C", "4c", 0.1789, 0.1393, 0.5913], ["C", "4c", 0.1739, 0.6518, 0.5681], ["C", "4c", 0.1816, 0.081, 0.901], ["C", "4c", 0.1877, 0.2629, 0.2943], ["C", "4c", 0.1914, 0.397, 0.6946], ["C", "4c", 0.197, 0.9293, 0.2957], ["C", "4c", 0.2034, 0.7354, 0.0169], ["C", "4c", 0.2206, 0.2047, 0.4027], ["C", "4c", 0.2184, 0.5884, 0.383], ["C", "4c", 0.2224, 0.624, 0.0213], ["H", "4c", 0.0009, 0.5474, 0.803], ["H", "4c", 0.0313, 0.7446, 0.2043], ["H", "4c", 0.0481, 0.9418, 0.6094], ["H", "4c", 0.0594, 0.3565, 0.1839], ["H", "4c", 0.0635, 0.5527, 0.4421], ["H", "4c", 0.0988, 0.8639, 0.9345], ["H", "4c", 0.1228, 0.135, 0.654], ["H", "4c", 0.1179, 0.6562, 0.6315], ["H", "4c", 0.1593, 0.8667, 0.4607], ["H", "4c", 0.1618, 0.4704, 0.9475], ["H", "4c", 0.1954, 0.5425, 0.3005], ["H", "4c", 0.2448, 0.266, 0.232], ["H", "4c", 0.2397, 0.2871, 0.9219], ["S", "4c", 0.1238, 0.9985, 0.1723]], "relaxed_in": "r²SCAN+rVV10", "starting_structure": "a measured one from the Crystallography Open Database"}, "ground_state": {"method": "r²SCAN+rVV10", "program": "dft", "energy_above_hull_meV_per_atom": 275, "magnetic_order": "none"}, "notes_on_the_results": {"notes": ["Without the coupling, neither edge is a threefold level that lies clear of the other bands, so no split-off energy is given.", "Spins at the valence edge: the band's two branches lie within 1 meV of each other. Near the zone-boundary point k = (0, 1, 0) they have no splitting that is linear in k, or one with a coefficient under 0.05 eV Å.", "Spins at the conduction edge: the band's two branches lie within 1 meV of each other. The edge lies 0.146 Å⁻¹ from Γ, where time reversal makes them meet, and 3.7 meV lower than the band there. That is more than the splitting, so the edge has been moved by something else, and no linear coefficient describes it."]}, "run_times": {"this_property": ["r²SCAN single point, 2 runs (76 atoms): 20 s (12 k-points) and 37 s (50 k-points) on 16 vCPUs (Intel Xeon).", "r²SCAN single point with band energies, 2 runs (76 atoms, 12 k-points): 23 s (bands at 21 k-points) and 42 s (bands at 58 k-points) on 16 vCPUs (AMD EPYC).", "r²SCAN+SOC single point with band energies (76 atoms, 12 k-points, with a search for the band edges over many further k-points): 1.7 min on 16 vCPUs (AMD EPYC).", "Together these used 59 vCPU-minutes."]}}